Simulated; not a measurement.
{"formula": "TaW2Mo8", "space_group": "C2/m", "property": "orbital make-up of the electronic states", "method": {"name": "r²SCAN, with Löwdin's projections of the states", "program": "our DFT code", "known_error": "In our tests on 61 crystals, our DFT code and VASP agreed within 0.05 eV on a centre and 1 point on a share nine times in ten, but another choice of orbitals often changes a share by 10 to 60% of itself, and typically moves a centre by 0.1 eV, or by 0.3 for an early metal's d and 0.7 for a metal's p."}, "notes": ["Our DFT code projects the states on free atoms' orbitals, made orthogonal by Löwdin's method, and our own script averages over energy, so counts and shares are approximate.", "A shell's centre is the mean energy of the middle 80% of its filled states, over all its element's atoms, and its marks are the means around their 10% and 90% points. Its count includes its share of the bonds, so a formally empty shell has one too.", "Energies are from the Fermi level, and states are counted down to −17 eV. A shell may have gaps between its marks, so its centre is a mean and needn't be a level. Weight in a distant band can pull a mark far out, and the centre too.", "Densities of states are of both spins, and are converged to about 5%, except beside narrow peaks and in dips. Those at the Fermi level are averaged over about 0.1 eV, so beside a steep edge they take in its tail.", "The rest of the states lies in shells that aren't named, such as most elements' outer s, or in no orbital, as between the atoms. Most metals' empty p shells aren't projected on, so their neighbours' counts and shares take in part of that weight.", "These states are calculated without spin–orbit coupling, which would split Ta 5d and W 5d."], "values": {"filled_shells": {"Ta 5d": {"electrons_per_atom": 3.9, "centre_eV": -2.7, "lower_mark_eV": -4.7, "upper_mark_eV": -1.0}, "W 5d": {"electrons_per_atom": 4.8, "centre_eV": -3.01, "lower_mark_eV": -4.8, "upper_mark_eV": -1.1}, "Mo 4d": {"electrons_per_atom": 5.2, "centre_eV": -2.88, "lower_mark_eV": -4.8, "upper_mark_eV": -1.1}}, "states_at_the_fermi_level_per_eV_per_atom": 0.45, "mean_states_per_eV_per_atom_in_ranges_from_the_fermi_level": {"−1.5 to 0 eV": 0.64, "−0.3 to 0 eV": 0.44, "0 to 0.3 eV": 0.5, "0 to 1.5 eV": 0.79}, "shares_at_the_fermi_level_percent": {"Mo 4d": 65, "W 5d": 13, "Ta 5d": 6, "the rest": 15}, "states_at_the_fermi_level_per_eV_per_atom_of_its_element": {"Ta 5d": 0.31, "W 5d": 0.33, "Mo 4d": 0.4}}, "structure": {"cell": {"a": 13.048, "b": 4.479, "c": 6.898, "beta": 120.03}, "sites": [["Ta", "2a", 0, 0, 0], ["W", "4i", 0.2718, 0, 0.3632], ["Mo", "4i", 0.0911, 0, 0.4563], ["Mo", "4i", 0.1829, 0, 0.9076], ["Mo", "4i", 0.3619, 0, 0.8167], ["Mo", "4i", 0.4551, 0, 0.2736]], "relaxed_in": "r²SCAN", "starting_structure": "a calculated one from the Alexandria database"}, "ground_state": {"method": "r²SCAN", "program": "our DFT code", "energy_above_hull_meV_per_atom": 4, "magnetic_order": "none"}, "notes_on_the_results": {"notes": ["Within 1.5 eV of the Fermi level the density of states, per eV and atom and averaged over about 0.1 eV, is highest (1.44) at the lower end of that range. Within 1.5 eV of the Fermi level it is lowest (0.43) at −0.05 eV."]}, "run_times": {"this_property": ["Our DFT code, r²SCAN single point with density of states (11 atoms, 486 k-points, 2,816-point k-mesh for the density of states): 76 s on 16 vCPUs (AMD EPYC)."]}}